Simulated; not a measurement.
{"formula": "Ba2TiO4", "space_group": "P2_1/c", "property": "point defect", "of": {"defect": "interstitial O"}, "method": {"name": "r²SCAN supercell at one k-point, searched from several starting structures in PBEsol, relaxed in VASP, given its energies by single points in our DFT code, corrected for its size, and set against HSE06's band edges, with VASP's changes of energy in a larger supercell of 112 atoms", "program": "VASP 6.6.1 for the supercells' structures, with our DFT code for their energies, our DFT code for the band edges and the permittivity, and pydefect 0.10.1 for the correction", "known_error": "This sort of defect wasn't checked systematically, but donors' levels deeper than 0.1 eV were 0.4 eV from measured ones on average, and anion vacancies' 0.6 eV; formation energies were 0.5 eV off for Schottky and Frenkel pairs, nearly all in halides, and a like calculation of neutral oxygen vacancies was 0.8 eV off; those tests had no larger supercell. All those tests but the oxygen vacancies' had VASP's energies for the supercells, and not our DFT code's. The cells weren't relaxed again in our DFT code, which would usually change the energies only slightly. A capture's relaxation and emission peak are more sensitive to that."}, "notes": ["Charges from +2 to −2 were calculated, in a supercell of 56 atoms whose images lie 9.8 Å apart. There, at one mean-value k-point, away from Γ, VASP relaxed 64 defect structures with PBEsol, and then, with r²SCAN, the best at each charge that the defect held. A relaxation stops, often at its first step in the second functional, once it is predicted to gain under 4 meV more in the first or 8 meV in the second, and that gain is counted. One that runs out of steps may have up to 50 meV left. The size correction (after Kumagai and Oba) uses a static permittivity of 13.0 to 16.5 by axis.", "The remaining notes are on the crystal's structure and ground state.", "In a wide-gap oxide of Ti, V, Nb, Ta, Mo or W, the gap in r²SCAN is typically 0 to 15% below the measured edge of absorption, by our tests."], "caution": "Some of these results are doubtful; see the notes after them.", "values": {"host_band_gap_eV": 5.74, "stable_charges": [2, 1, 0, -2], "transition_levels": [{"charges": "+2/+1", "above_valence_band_eV": 0.32, "below_conduction_band_eV": 5.42}, {"charges": "+1/0", "above_valence_band_eV": 0.81, "below_conduction_band_eV": 4.93}, {"charges": "0/-2", "above_valence_band_eV": 2.47, "below_conduction_band_eV": 3.27}], "formation_energy_with_fermi_level_at_valence_band_top_eV": {"+2": 0.38, "+1": 0.7, "0": 1.5, "-1": 4.14, "-2": 6.44}, "formation_energy_with_fermi_level_in_mid_gap_eV": 0.7, "growth_for_these_energies": {"favours_the_defect": "most", "chemical_potentials_from_elements_at_0_K_eV": {"O": -1.1}, "in_equilibrium_with": ["O₂ gas at 1000 K and 1 bar"]}, "opposite_growth": {"chemical_potentials_from_elements_at_0_K_eV": {"O": -5.72}, "in_equilibrium_with": ["elemental Ba", "solid Ti₃O from the Materials Project"], "adds_to_formation_energy_eV": 4.62}, "unpaired_electrons": {"+2": 0, "+1": 1, "0": 0, "-2": 0}, "capture_of_a_carrier": {"charge_before": 0, "captures": "electron", "zero_phonon_line_eV": 3.1, "relaxation_energy_eV": null, "mean_phonon_energy_meV": null, "huang_rhys_factor": null, "classical_barrier_to_nonradiative_capture_eV": null, "emission_peak_if_radiative_eV": null, "emission_width_at_300_K_eV": null}}, "structure": {"cell": {"a": 6.148, "b": 7.682, "c": 11.873, "beta": 117.45}, "sites": [["Ba", "4e", 0.0251, -0.0011, 0.3007], ["Ba", "4e", 0.3069, 0.1594, 0.0743], ["Ti", "4e", 0.3434, 0.72, 0.0828], ["O", "4e", 0.1424, 0.6755, 0.6375], ["O", "4e", 0.2591, 0.6813, 0.4281], ["O", "4e", 0.2791, 0.0091, 0.5655], ["O", "4e", 0.3336, 0.2397, 0.8116]], "relaxed_in": "r²SCAN", "starting_structure": "a measured one from the Crystallography Open Database"}, "ground_state": {"method": "r²SCAN", "program": "our DFT code", "energy_above_hull_meV_per_atom": 0, "magnetic_order": "none"}, "notes_on_the_results": {"notes": ["Aligned by the mean electrostatic potential, HSE06's valence-band top lies 0.70 eV below r²SCAN's, and its conduction-band bottom 0.29 eV above r²SCAN's, whose gap is 4.75 eV with the supercell's settings. Unless it is said below, a deep level stays put while those edges move, so its depth changes by that edge's shift.", "The formation energies and levels are from single points in our DFT code with r²SCAN, at the same k-point, on the structures that VASP relaxed: the perfect cell's and the defect's at charges of +2, +1, 0, −1 and −2. The elements' energies are our DFT code's too, as the chemical potentials are. The structures, the spins, the orbitals that decide which states count, the changes in the larger supercell and the relaxation that follows a capture are VASP's. So are r²SCAN's own gap and band edges above, and the energy by which the perfect crystal traps a carrier, which therefore compares only roughly with the energies here.", "With r²SCAN, VASP also relaxed the states that are stable or nearly so in a larger supercell, of 112 atoms whose images lie 13.1 Å apart, and corrected them likewise. That changed their energies by −0.02 eV at +2, −0.01 eV at +1, 0.00 eV at 0, −0.04 eV at −1 and −0.04 eV at −2. The results include those changes, while the structures, the relaxation that follows a capture and any other state's energy are the first cell's. Counting from the valence-band top, the first cell alone gave (+2/+1) at 0.30 eV; (+1/0) at 0.80 eV; (0/−2) at 2.48 eV.", "The level (0/−2) takes more than one electron at once (negative U), and there the charge −1 lies 0.17 eV higher.", "At a charge of −2, it has 1 Ti at 1.86 Å and 3 Ba at 2.51 to 2.60 Å, and one O atom has moved 1.4 Å away from it. At a charge of 0, it has 1 O at 1.47 Å. At a charge of +1, with one unpaired electron and 81% of the atoms' spin on three O, it has 1 O at 1.42 Å. At a charge of +2, it has 2 O at 1.46 to 1.49 Å, and one O atom has moved 1.0 Å towards it.", "From its element at 0 K, whatever else that would form, it costs 1.10 eV less.", "At a charge of 0 the defect can capture an electron from the conduction-band bottom, which frees 3.10 eV. The energy that the atoms then give to phonons is uncertain, since before they move the captured carrier may lie partly in a band, so it isn't given, and nor is what follows from it. Any error in HSE06's gap passes into these energies. This capture is at the level (0/−1), 2.63 eV above the valence-band top and 3.10 eV below the conduction-band bottom. That isn't among the levels above, since the state at a charge of −1 misses being stable by 0.17 eV where it comes nearest. In that state, with one unpaired electron and 86% of the atoms' spin on two O, it has 1 Ti at 1.92 Å, 1 O at 2.16 Å and 3 Ba at 2.60 to 2.74 Å, and one O atom has moved 1.3 Å away from it. The electron is taken from its band's edge, though by this method it first traps itself in this crystal, by 0.67 eV, which would lower the zero-phonon line by as much.", "At a charge of −2 at least one starting structure didn't settle, or rearranged the whole cell, and is left out.", "O₂ is taken as no richer than at 1000 K and 1 bar, and all else is at 0 K. With the Fermi level less than 2.52 eV below the conduction-band bottom its energy is below zero, so it would form until it had pushed the Fermi level back.", "The level (+2/+1) lies inside r²SCAN's own valence band, and would leave the gap if it moved with that edge to HSE06's. By this method, the last hole at a charge of +2 and +1 is bound hardly more deeply, if at all, than one that traps itself in the perfect crystal, which gains 0.72 eV with its self-interaction avoided. So it may belong or pass to the host, and those charges may not be stable. Each charge's spin was chosen at a k-point that splits degenerate levels, and in PBEsol unless another came close there, so a higher one may be the true one. Only its likeliest places were calculated, so a lower one may have been missed. Only the nearest neighbours are listed, so longer bonds may be left out. In such a compound of Ti, HSE06's gap may be too wide as well as too narrow, and the levels' depths err with it. The edges' error also passes into the formation energies of charged states, and of those with a shallow or localised carrier."]}, "run_times": {"this_property": ["Our DFT code, r²SCAN single point, 7 runs: from 14 s (28 atoms, 24 k-points) to 3.6 min (57 atoms, 1 k-point, spin-polarised, charged cell) on 4 vCPUs, summing to 7.7 min.", "Our DFT code, HSE06 single point with band energies (28 atoms, 12 k-points, bands at 7 k-points): 4.8 min on 16 vCPUs (AMD EPYC).", "Our DFT code, r²SCAN single point with band energies (28 atoms, 40 k-points, bands at 4 k-points): 10 s on 16 vCPUs (AMD EPYC).", "Our DFT code, r²SCAN DFPT Γ-point phonons, permittivity and Born charges with their ground state (28 atoms, 24 k-points, further k-points of its own for the field's response): 1.8 min on 16 vCPUs (AMD EPYC).", "pydefect, finite-size charge corrections, 54 runs: 2 to 3 s each on 4 vCPUs, summing to 1.9 min.", "Its runs, timed or not, include those on the perfect crystal, and any on an element, but not those behind its hull of competing phases."]}}